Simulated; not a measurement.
{"formula": "PbNbF6", "space_group": "C2/m", "property": "refractive index and optical absorption", "method": {"name": "r²SCAN by independent particles, moved to HSE06's gap, without excitons, local fields, phonons or spin–orbit coupling", "program": "dft", "known_error": "We have no test on magnets, and in our tests on 54 other crystals with direct gaps over 1.2 eV, it missed the refractive index measured below the gap by 3% on average."}, "notes": ["Spin–orbit coupling, which is left out, may change the gap and this spectrum.", "The onsets share the error of HSE06's gap. In our one test on a magnet of a 4d or 5d metal HSE06's gap was about 2 eV wider than the measured one, and in 44 magnetic insulators of 3d metals it missed by 0.7 eV on average.", "Coordinates of k are in the reciprocal axes of the conventional cell.", "The remaining notes are on the crystal's structure and ground state.", "With spin–orbit coupling a gap in r²SCAN is usually too narrow, so it needn't be nearer the real one than the gap without.", "r²SCAN can choose the wrong magnetic order, or give one to a crystal that really has none."], "caution": "Some of these results are doubtful; see the notes after them.", "structure": {"cell": {"a": 9.938, "b": 6.377, "c": 5.896, "beta": 122.01}, "sites": [["Pb", "2a", 0, 0, 0], ["Nb", "2d", 0, 0.5, 0.5], ["F", "4i", 0.2847, 0, 0.1655], ["F", "8j", 0.0536, 0.2731, 0.3327]], "relaxed_in": "r²SCAN", "starting_structure": "a calculated one, made by putting other elements into a structure from the Materials Project or the Crystallography Open Database and relaxing it with the learned potential PET-OMat"}, "values": {"refractive_index_at_long_wavelengths": 1.55, "electronic_permittivity": 2.39, "refractive_index_at_589_nm": 1.6, "refractive_index_at_589_nm_by_polarisation": {"at 20° from a": 1.57, "at 12° from c": 1.6, "along b": 1.62}, "birefringence_at_long_wavelengths": 0.019, "birefringence_at_589_nm": 0.046, "abbe_number": null, "onset_of_direct_absorption_at_1_per_μm_eV": 2.32, "onset_above_band_gap_eV": 0.17, "onset_of_direct_absorption_at_10_per_μm_eV": 7.96, "direct_absorption_at_589_nm_per_μm": 0, "efficiency_of_an_ideal_solar_cell_0.5_μm_thick_by_direct_absorption_percent": 4.1}, "ground_state": {"method": "r²SCAN", "program": "dft", "energy_above_hull_meV_per_atom": 76, "magnetic_order": "ferromagnetic", "kind_of_order_is_decided_in_this_method": false}, "notes_on_the_results": {"notes": ["Every transition is moved up by 1.50 eV, which makes the least direct gap 2.32 eV, as in HSE06. The band gap in HSE06 is 2.14 eV, and without phonons nothing is absorbed between the two.", "The transition across r²SCAN's least direct gap, at the zone-boundary point k = (1, 0, 0), is forbidden or nearly so: its Kane energy 2|p|²/m is under 0.01 eV. No transition at that point up to 3.0 eV higher has a mean Kane energy of 1 eV.", "The polarisations' onsets lie close together: their spread, from where one reaches 1 per μm to where all do, is 0.01 eV.", "Up to 9 eV, the mean ε₂, smoothed by 0.1 eV, has peaks of 0.34 at 4.3 eV, 0.33 at 7.1 eV and 5.8 at 8.7 eV.", "The mean index doesn't rise from 656 nm to 486, where it is 1.58 and 1.48, so it has no Abbe number.", "Sunlight (AM1.5G) offers 11.7 mA/cm² above the band gap of 2.14 eV, of which a film 500 nm thick on a mirror, with no reflection at its front, absorbs 2.5 by direct transitions. With only the radiative loss of a perfect absorber with that gap, a film's efficiency would be 4.1%. That is as uncertain as the absorption near the edge.", "The shift exceeds the gap that it corrects, so the strength of the absorption near the edge is uncertain. Where that absorption is strong, the index is uncertain too, even at long wavelengths. In a magnet one shift for all transitions is crude, and those within an ion's own shell, which colour many such crystals, are missing. With Pb, spin–orbit coupling could lower the edge by anything from almost nothing to about 1.2 eV, and no value from this spectrum is corrected for that. If p, d or f levels of Pb form a band edge, spin–orbit coupling mixes them, which can brighten a weak or forbidden transition, though not one that parity forbids.", "The remaining notes are on the crystal's structure and ground state.", "The crystal's relaxation began in space group Fm-3m with 8 atoms in the primitive cell, and didn't keep that symmetry.", "The magnetic order is undecided, since the lowest states are too close to rank with confidence.", "The gap depends on the order: in r²SCAN and on the same k-points, another state, with opposed spins and no net moment, has a gap that is 0.13 eV wider.", "Without a U, the gap in r²SCAN of a compound with moments on an open d shell can be several times too narrow."]}, "run_times": {"this_property": ["HSE06 single point with band energies (8 atoms, 60 k-points, bands at 4 k-points, spin-polarised): 39 s on 16 vCPUs (AMD EPYC).", "r²SCAN single point with independent-particle optics (8 atoms, 252 k-points, 72 bands, k·p interpolation between the k-points, spin-polarised): 34 s on 16 vCPUs (Intel Xeon).", "r²SCAN single point with independent-particle optics (8 atoms, 252 k-points, 1 k-point for the optics, 17 empty bands, spin-polarised): 33 s on 16 vCPUs (Intel Xeon).", "Together these used 28 vCPU-minutes."]}}